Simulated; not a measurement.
{"formula": "La5TeS4", "space_group": "Immm", "property": "electric field gradients and quadrupole couplings", "method": {"name": "r²SCAN+rVV10", "program": "dft", "known_error": "In our tests on 74 crystals, 83 quadrupole couplings of various elements lay typically 10% from the measured ones, and within 25% four times in five, though small ones can be far off."}, "notes": ["The gradients are for atoms at rest. Vzz is the tensor's principal value of largest size. A coupling is the size of eQVzz/h, for the isotope's tabulated quadrupole moment Q (Stone, IAEA, INDC(NDS)-0833, 2021). A site's number counts its element's sites in the structure's order.", "Spin–orbit coupling is left out, which can move the gradients at and beside Te. In our tests it moved some heavy elements' by next to nothing, and Bi's in Bi₂Se₃ by over half."], "caution": "Some of these results are doubtful; see the notes after them.", "structure": {"cell": {"a": 4.208, "b": 6.025, "c": 21.253}, "sites": [["La", "2a", 0, 0, 0], ["La", "4i", 0, 0, 0.1991], ["La", "4i", 0, 0, 0.3885], ["Te", "2d", 0.5, 0, 0.5], ["S", "4j", 0.5, 0, 0.1007], ["S", "4j", 0.5, 0, 0.295]], "relaxed_in": "r²SCAN+rVV10", "starting_structure": "a calculated one from the Alexandria database"}, "values": {"sites": {"La1": {"Vzz_1e21_V_per_m2": -6.18, "asymmetry": 0.33, "Vzz_axis": "along b (towards a neighbouring Te)", "isotope": "139La", "quadrupole_coupling_size_MHz": 30.8, "highest_NQR_line_MHz": 6.52}, "La2": {"Vzz_1e21_V_per_m2": 3.86, "asymmetry": 0.38, "Vzz_axis": "along b (towards a neighbouring S)", "isotope": "139La", "quadrupole_coupling_size_MHz": 19.3, "highest_NQR_line_MHz": 4.06}, "La3": {"Vzz_1e21_V_per_m2": 2.5, "asymmetry": 0.0, "Vzz_axis": "along b (towards a neighbouring S)", "isotope": "139La", "quadrupole_coupling_size_MHz": 12.4, "highest_NQR_line_MHz": 2.67}, "Te": {"Vzz_1e21_V_per_m2": -6.31, "asymmetry": 0.34}, "S1": {"Vzz_1e21_V_per_m2": 0.54, "asymmetry": 0.22, "isotope": "33S", "quadrupole_coupling_size_MHz": 0.899, "highest_NQR_line_MHz": 0.453}, "S2": {"Vzz_1e21_V_per_m2": 1.18, "asymmetry": 0.13, "isotope": "33S", "quadrupole_coupling_size_MHz": 1.98, "highest_NQR_line_MHz": 0.993}}}, "ground_state": {"method": "r²SCAN+rVV10", "program": "dft", "energy_above_hull_meV_per_atom": 53, "magnetic_order": "none"}, "notes_on_the_results": {"notes": ["At Te, S1 and S2, a coarser mesh of k-points may change the gradient by up to a quarter, or by 0.04 × 10²¹ V/m² where it is small."]}, "run_times": {"this_property": ["r²SCAN+rVV10 single point with electric field gradients, 2 runs (10 atoms): 17 s (675 k-points) and 30 s (1,620 k-points) on 16 vCPUs (AMD EPYC)."]}}